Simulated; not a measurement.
{"material": "amorphous P₀.₉Y₀.₁O₂.₄ on GaN", "family": "amorphous insulators on GaN and silicon carbide", "design": {"channel": "GaN", "host": "P", "guest": "Y", "share": 0.1, "nitrogen": 0}, "what": "one periodic stack of amorphous P₀.₉Y₀.₁O₂.₄ and GaN(0001), with two interfaces", "formula": "Ga120Y3H18N120O86P29", "method": "Quenched from the melt with the learned potential PET-MAD, and partly relaxed in r²SCAN with the channel's inner planes held. The barriers use this stack's line-up, HSE06 edges for the channel, and dielectric-dependent PBE0 edges for the vibrating glass. The channel is two mirrored halves, whose backs are capped with hydrogen and face each other across a gap.", "check_against_measurements": {"summary": "Barriers for holes were compared with 18 photoemission values from three groups, mostly of simple oxides on GaN. A change of insulator within one group's values was 0.63 eV off, against 1.03 eV for predicting no change, but among the metal oxides alone it was hardly better than predicting no change. Barriers for electrons failed the same check (1.6 eV off, no better than no change), and oxynitrides, the interface's own dipole and the other properties are unchecked.", "properties": {"barrier for holes": {"bar": "missed, with an error in a change of 0.63 eV, where 0.5 was allowed and predicting no change gives 1.03", "least_change_taken_as_resolved": "0.65 eV"}}, "failed": {"barrier for electrons": "an error in a change of 1.63 eV, against a bar of 0.50 and 1.60 for predicting no change"}}, "known_limit": "Against 12 measured cases on GaN and SiC, ten of this method's conduction edges were within about 0.8 eV, as often high as low. MgO's was about 3 eV too low, and that of an oxide of Al and Ti 1.5 eV too high. So a change in the barrier for electrons between insulators was no better than predicting none.", "caveats": ["By our own rule, a cell is partly crystallised if its cations' strongest Bragg peak is over half a perfect crystal's. Glassy ones have 0.15 to 0.4 of it, and some lie between.", "The hybrid's gaps of these glasses can miss those of real films by about 2 eV either way. Silica's is 9.9 eV against a measured 8.9 (Afanas'ev and Stesmans, 2000), and MgO's barriers on GaN are 2.3 eV for holes and 0.1 for electrons, against a measured 1.2 and 2.8 (Supardan and colleagues, 2019)."], "quench_ps": 13.8, "partly_crystallised": false, "strongest_bragg_peak_of_the_cations": 0.257, "barriers_ev": {"electrons": 5.644, "holes": 0.242}, "r2scan_gap_at_one_k_point_ev": 0.352, "largest_force_left_ev_angstrom": 0.342, "structure_from_learned_potential": {"lattice_angstrom": [[9.567, 5.524, 0.0], [-9.567, 5.524, 0.0], [0.0, 0.0, 51.68]], "sites_fractional": [["Ga", 0.003, 0.4995, 0.5405], ["Ga", 0.1702, 0.8288, 0.5438], ["Ga", 0.0035, 0.9999, 0.5405], ["Ga", 0.1645, 0.3306, 0.543], ["Ga", 0.3371, 0.6667, 0.5408], ["Ga", 0.328, 0.1608, 0.5443], ["Ga", 0.5065, 0.5046, 0.5418], ["Ga", 0.6749, 0.8357, 0.5427], ["Ga", 0.5001, 0.0002, 0.5436], ["Ga", 0.6662, 0.3393, 0.5454], ["Ga", 0.8381, 0.6706, 0.5403], ["Ga", 0.839, 0.1694, 0.5431], ["N", 0.1703, 0.6669, 0.529], ["N", 0.3318, 0.9984, 0.5309], ["N", 0.1691, 0.1675, 0.5301], ["N", 0.3352, 0.497, 0.531], ["N", 0.5064, 0.8351, 0.5313], ["N", 0.497, 0.3299, 0.532], ["N", 0.6702, 0.6691, 0.5288], ["N", 0.8364, 0.0037, 0.5297], ["N", 0.6688, 0.1715, 0.5333], ["N", 0.8335, 0.4989, 0.5311], ["N", 0.009, 0.8338, 0.5294], ["N", 0.0022, 0.3341, 0.5293], ["Ga", 0.167, 0.6675, 0.4919], ["Ga", 0.3323, 0.9995, 0.4931], ["Ga", 0.1676, 0.167, 0.4926], ["Ga", 0.3332, 0.4989, 0.4927], ["Ga", 0.5016, 0.8341, 0.4929], ["Ga", 0.4992, 0.332, 0.4933], ["Ga", 0.667, 0.6675, 0.4918], ["Ga", 0.8335, 0.0006, 0.4923], ["Ga", 0.6671, 0.1677, 0.4937], ["Ga", 0.8328, 0.4993, 0.4927], ["Ga", 0.0021, 0.8335, 0.4921], ["Ga", 0.0004, 0.333, 0.4922], ["N", 0.0, 0.5, 0.4803], ["N", 0.1667, 0.8333, 0.4803], ["N", 0.0, 0.0, 0.4803], ["N", 0.1667, 0.3333, 0.4803], ["N", 0.3333, 0.6667, 0.4803], ["N", 0.3333, 0.1667, 0.4803], ["N", 0.5, 0.5, 0.4803], ["N", 0.6667, 0.8333, 0.4803], ["N", 0.5, 0.0, 0.4803], ["N", 0.6667, 0.3333, 0.4803], ["N", 0.8333, 0.6667, 0.4803], ["N", 0.8333, 0.1667, 0.4803], ["Ga", 0.0, 0.5, 0.4424], ["Ga", 0.1667, 0.8333, 0.4424], ["Ga", 0.0, 0.0, 0.4424], ["Ga", 0.1667, 0.3333, 0.4424], ["Ga", 0.3333, 0.6667, 0.4424], ["Ga", 0.3333, 0.1667, 0.4424], ["Ga", 0.5, 0.5, 0.4424], ["Ga", 0.6667, 0.8333, 0.4424], ["Ga", 0.5, 0.0, 0.4424], ["Ga", 0.6667, 0.3333, 0.4424], ["Ga", 0.8333, 0.6667, 0.4424], ["Ga", 0.8333, 0.1667, 0.4424], ["N", 0.1667, 0.6667, 0.43], ["N", 0.3333, 1.0, 0.43], ["N", 0.1667, 0.1667, 0.43], ["N", 0.3333, 0.5, 0.43], ["N", 0.5, 0.8333, 0.43], ["N", 0.5, 0.3333, 0.43], ["N", 0.6667, 0.6667, 0.43], ["N", 0.8333, 1.0, 0.43], ["N", 0.6667, 0.1667, 0.43], ["N", 0.8333, 0.5, 0.43], ["N", 0.0, 0.8333, 0.43], ["N", 1.0, 0.3333, 0.43], ["Ga", 0.1667, 0.6667, 0.3921], ["Ga", 0.3333, 1.0, 0.3921], ["Ga", 0.1667, 0.1667, 0.3921], ["Ga", 0.3333, 0.5, 0.3921], ["Ga", 0.5, 0.8333, 0.3921], ["Ga", 0.5, 0.3333, 0.3921], ["Ga", 0.6667, 0.6667, 0.3921], ["Ga", 0.8333, 1.0, 0.3921], ["Ga", 0.6667, 0.1667, 0.3921], ["Ga", 0.8333, 0.5, 0.3921], ["Ga", 0.0, 0.8333, 0.3921], ["Ga", 1.0, 0.3333, 0.3921], ["N", 0.0, 0.5, 0.3798], ["N", 0.1667, 0.8333, 0.3798], ["N", 0.0, 0.0, 0.3798], ["N", 0.1667, 0.3333, 0.3798], ["N", 0.3333, 0.6667, 0.3798], ["N", 0.3333, 0.1667, 0.3798], ["N", 0.5, 0.5, 0.3798], ["N", 0.6667, 0.8333, 0.3798], ["N", 0.5, 0.0, 0.3798], ["N", 0.6667, 0.3333, 0.3798], ["N", 0.8333, 0.6667, 0.3798], ["N", 0.8333, 0.1667, 0.3798], ["Ga", 0.0, 0.5, 0.3419], ["Ga", 0.1667, 0.8333, 0.3419], ["Ga", 0.0, 0.0, 0.3419], ["Ga", 0.1667, 0.3333, 0.3419], ["Ga", 0.3333, 0.6667, 0.3419], ["Ga", 0.3333, 0.1667, 0.3419], ["Ga", 0.5, 0.5, 0.3419], ["Ga", 0.6667, 0.8333, 0.3419], ["Ga", 0.5, 0.0, 0.3419], ["Ga", 0.6667, 0.3333, 0.3419], ["Ga", 0.8333, 0.6667, 0.3419], ["Ga", 0.8333, 0.1667, 0.3419], ["N", 0.1667, 0.6667, 0.3295], ["N", 0.3333, 1.0, 0.3295], ["N", 0.1667, 0.1667, 0.3295], ["N", 0.3333, 0.5, 0.3295], ["N", 0.5, 0.8333, 0.3295], ["N", 0.5, 0.3333, 0.3295], ["N", 0.6667, 0.6667, 0.3295], ["N", 0.8333, 1.0, 0.3295], ["N", 0.6667, 0.1667, 0.3295], ["N", 0.8333, 0.5, 0.3295], ["N", 0.0, 0.8333, 0.3295], ["N", 1.0, 0.3333, 0.3295], ["H", 0.3333, 1.0, 0.3098], ["H", 0.1667, 0.1667, 0.3098], ["H", 0.3333, 0.5, 0.3098], ["H", 0.5, 0.8333, 0.3098], ["H", 0.6667, 0.6667, 0.3098], ["H", 0.6667, 0.1667, 0.3098], ["H", 0.8333, 0.5, 0.3098], ["H", 0.0, 0.8333, 0.3098], ["H", 1.0, 0.3333, 0.3098], ["Ga", 0.0021, 0.4974, 0.0006], ["Ga", 0.1784, 0.8375, 1.0], ["Ga", 0.0005, 0.9978, 0.0006], ["Ga", 0.1679, 0.3318, 0.0015], ["Ga", 0.3351, 0.6631, 0.0005], ["Ga", 0.3317, 0.1623, 0.0025], ["Ga", 0.5046, 0.4958, 0.002], ["Ga", 0.666, 0.8198, 0.9976], ["Ga", 0.5071, 0.9995, 0.0003], ["Ga", 0.6661, 0.3266, 0.9994], ["Ga", 0.8351, 0.6641, 0.0009], ["Ga", 0.835, 0.1646, 0.002], ["N", 0.169, 0.6669, 0.0122], ["N", 0.3418, 0.0008, 0.0136], ["N", 0.1648, 0.1652, 0.0132], ["N", 0.3372, 0.4975, 0.0128], ["N", 0.5031, 0.8288, 0.0107], ["N", 0.5012, 0.3268, 0.0128], ["N", 0.6698, 0.6633, 0.014], ["N", 0.8291, 0.992, 0.0114], ["N", 0.669, 0.1658, 0.0138], ["N", 0.8337, 0.4947, 0.0113], ["N", 0.0064, 0.8323, 0.0113], ["N", 0.0019, 0.3318, 0.0134], ["Ga", 0.1671, 0.6671, 0.0502], ["Ga", 0.3349, 0.9999, 0.0508], ["Ga", 0.1661, 0.1667, 0.0508], ["Ga", 0.3341, 0.4999, 0.0506], ["Ga", 0.5011, 0.8329, 0.0496], ["Ga", 0.5008, 0.3325, 0.0506], ["Ga", 0.6672, 0.6671, 0.0509], ["Ga", 0.8318, 0.998, 0.0498], ["Ga", 0.6665, 0.1668, 0.0508], ["Ga", 0.833, 0.4987, 0.0499], ["Ga", 0.0012, 0.8332, 0.05], ["Ga", 0.0001, 0.3332, 0.0508], ["N", 0.0, 0.5, 0.0626], ["N", 0.1667, 0.8333, 0.0626], ["N", 0.0, 0.0, 0.0626], ["N", 0.1667, 0.3333, 0.0626], ["N", 0.3333, 0.6667, 0.0626], ["N", 0.3333, 0.1667, 0.0626], ["N", 0.5, 0.5, 0.0626], ["N", 0.6667, 0.8333, 0.0626], ["N", 0.5, 0.0, 0.0626], ["N", 0.6667, 0.3333, 0.0626], ["N", 0.8333, 0.6667, 0.0626], ["N", 0.8333, 0.1667, 0.0626], ["Ga", 0.0, 0.5, 0.1005], ["Ga", 0.1667, 0.8333, 0.1005], ["Ga", 0.0, 0.0, 0.1005], ["Ga", 0.1667, 0.3333, 0.1005], ["Ga", 0.3333, 0.6667, 0.1005], ["Ga", 0.3333, 0.1667, 0.1005], ["Ga", 0.5, 0.5, 0.1005], ["Ga", 0.6667, 0.8333, 0.1005], ["Ga", 0.5, 0.0, 0.1005], ["Ga", 0.6667, 0.3333, 0.1005], ["Ga", 0.8333, 0.6667, 0.1005], ["Ga", 0.8333, 0.1667, 0.1005], ["N", 0.1667, 0.6667, 0.1129], ["N", 0.3333, 1.0, 0.1129], ["N", 0.1667, 0.1667, 0.1129], ["N", 0.3333, 0.5, 0.1129], ["N", 0.5, 0.8333, 0.1129], ["N", 0.5, 0.3333, 0.1129], ["N", 0.6667, 0.6667, 0.1129], ["N", 0.8333, 1.0, 0.1129], ["N", 0.6667, 0.1667, 0.1129], ["N", 0.8333, 0.5, 0.1129], ["N", 0.0, 0.8333, 0.1129], ["N", 1.0, 0.3333, 0.1129], ["Ga", 0.1667, 0.6667, 0.1508], ["Ga", 0.3333, 1.0, 0.1508], ["Ga", 0.1667, 0.1667, 0.1508], ["Ga", 0.3333, 0.5, 0.1508], ["Ga", 0.5, 0.8333, 0.1508], ["Ga", 0.5, 0.3333, 0.1508], ["Ga", 0.6667, 0.6667, 0.1508], ["Ga", 0.8333, 1.0, 0.1508], ["Ga", 0.6667, 0.1667, 0.1508], ["Ga", 0.8333, 0.5, 0.1508], ["Ga", 0.0, 0.8333, 0.1508], ["Ga", 1.0, 0.3333, 0.1508], ["N", 0.0, 0.5, 0.1632], ["N", 0.1667, 0.8333, 0.1632], ["N", 0.0, 0.0, 0.1632], ["N", 0.1667, 0.3333, 0.1632], ["N", 0.3333, 0.6667, 0.1632], ["N", 0.3333, 0.1667, 0.1632], ["N", 0.5, 0.5, 0.1632], ["N", 0.6667, 0.8333, 0.1632], ["N", 0.5, 0.0, 0.1632], ["N", 0.6667, 0.3333, 0.1632], ["N", 0.8333, 0.6667, 0.1632], ["N", 0.8333, 0.1667, 0.1632], ["Ga", 0.0, 0.5, 0.201], ["Ga", 0.1667, 0.8333, 0.201], ["Ga", 0.0, 0.0, 0.201], ["Ga", 0.1667, 0.3333, 0.201], ["Ga", 0.3333, 0.6667, 0.201], ["Ga", 0.3333, 0.1667, 0.201], ["Ga", 0.5, 0.5, 0.201], ["Ga", 0.6667, 0.8333, 0.201], ["Ga", 0.5, 0.0, 0.201], ["Ga", 0.6667, 0.3333, 0.201], ["Ga", 0.8333, 0.6667, 0.201], ["Ga", 0.8333, 0.1667, 0.201], ["N", 0.1667, 0.6667, 0.2134], ["N", 0.3333, 1.0, 0.2134], ["N", 0.1667, 0.1667, 0.2134], ["N", 0.3333, 0.5, 0.2134], ["N", 0.5, 0.8333, 0.2134], ["N", 0.5, 0.3333, 0.2134], ["N", 0.6667, 0.6667, 0.2134], ["N", 0.8333, 1.0, 0.2134], ["N", 0.6667, 0.1667, 0.2134], ["N", 0.8333, 0.5, 0.2134], ["N", 0.0, 0.8333, 0.2134], ["N", 1.0, 0.3333, 0.2134], ["H", 0.3333, 1.0, 0.2331], ["H", 0.1667, 0.1667, 0.2331], ["H", 0.3333, 0.5, 0.2331], ["H", 0.5, 0.8333, 0.2331], ["H", 0.6667, 0.6667, 0.2331], ["H", 0.6667, 0.1667, 0.2331], ["H", 0.8333, 0.5, 0.2331], ["H", 0.0, 0.8333, 0.2331], ["H", 1.0, 0.3333, 0.2331], ["P", 0.6866, 0.1618, 0.9549], ["Y", 0.2233, 0.8213, 0.6485], ["O", 0.5686, 0.0222, 0.9656], ["P", 0.1703, 0.638, 0.5859], ["O", 0.1906, 0.959, 0.6188], ["O", 0.953, 0.1449, 0.804], ["O", 0.181, 0.6064, 0.617], ["O", 0.7211, 0.7624, 0.7343], ["O", 0.9812, 0.6971, 0.6271], ["O", 0.3995, 0.8829, 0.6217], ["O", 0.8008, 0.7044, 0.6584], ["O", 0.1374, 0.2931, 0.5779], ["O", 0.9814, 0.2723, 0.8467], ["O", 0.0364, 0.5108, 0.5762], ["O", 0.1913, 0.9829, 0.8531], ["O", 0.4355, 0.9651, 0.5764], ["P", 0.168, 0.4974, 0.9565], ["O", 0.9868, 0.9645, 0.5754], ["O", 0.4785, 0.387, 0.6113], ["O", 0.6882, 0.9785, 0.7417], ["P", 0.6671, 0.6245, 0.954], ["O", 0.7652, 0.0372, 0.8477], ["O", 0.1649, 0.4941, 0.9257], ["O", 0.5347, 0.7225, 0.7585], ["Y", 0.498, 0.3351, 0.9238], ["O", 0.8015, 0.2222, 0.8815], ["O", 0.1377, 0.4527, 0.6567], ["O", 0.5609, 0.6531, 0.8736], ["O", 0.3659, 0.4465, 0.922], ["O", 0.7462, 0.2549, 0.8347], ["P", 0.0012, 0.9746, 0.9374], ["O", 0.5517, 0.0061, 0.6966], ["P", 0.2577, 0.4584, 0.9076], ["O", 0.6594, 0.3904, 0.5808], ["O", 0.0483, 0.068, 0.8786], ["P", 0.1554, 0.4586, 0.6278], ["O", 0.8087, 0.6518, 0.9658], ["O", 0.024, 0.353, 0.6138], ["O", 0.4023, 0.0853, 0.9324], ["O", 0.2811, 0.1324, 0.5797], ["O", 0.3543, 0.4619, 0.8488], ["P", 0.6221, 0.8303, 0.7357], ["O", 0.6269, 0.2635, 0.6854], ["O", 0.5445, 0.4856, 0.9676], ["O", 0.0389, 0.5048, 0.9647], ["O", 0.2899, 0.1383, 0.9675], ["O", 0.4038, 0.0496, 0.665], ["O", 0.7109, 0.1567, 0.9258], ["P", 0.2796, 0.018, 0.9499], ["O", 0.4075, 0.5855, 0.8065], ["O", 0.1352, 0.9556, 0.9347], ["O", 0.3893, 0.3444, 0.8088], ["O", 0.556, 0.8406, 0.8116], ["O", 0.7519, 0.4004, 0.6424], ["O", 0.8911, 0.3544, 0.6765], ["P", 0.0807, 0.0151, 0.8498], ["O", 0.3362, 0.8375, 0.7234], ["O", 0.2943, 0.2031, 0.8996], ["P", 0.4066, 0.7302, 0.8147], ["Y", 0.7805, 0.9238, 0.8124], ["P", 0.0512, 0.2345, 0.8243], ["O", 0.6553, 0.2818, 0.9626], ["O", 0.6757, 0.1434, 0.6565], ["O", 0.102, 0.4698, 0.705], ["O", 0.6066, 0.5262, 0.7613], ["O", 0.5563, 0.5487, 0.5765], ["O", 0.2704, 0.203, 0.6264], ["O", 0.7504, 0.7661, 0.7835], ["O", 0.8268, 0.1932, 0.9669], ["O", 0.3063, 0.5716, 0.8864], ["O", 0.6459, 0.0762, 0.6056], ["O", 0.7233, 0.845, 0.5776], ["O", 0.0661, 0.1295, 0.9245], ["O", 0.5446, 0.0363, 0.8874], ["P", 0.293, 0.0967, 0.6079], ["O", 0.6434, 0.7462, 0.9633], ["P", 0.7479, 0.3095, 0.663], ["O", 0.2853, 0.7323, 0.805], ["O", 0.94, 0.919, 0.8386], ["P", 0.6557, 0.1704, 0.8964], ["P", 0.8506, 0.7006, 0.6326], ["O", 0.1734, 0.3777, 0.8143], ["P", 0.3396, 0.4353, 0.8176], ["O", 0.3898, 0.7035, 0.8467], ["P", 0.8542, 0.8392, 0.5859], ["P", 0.1486, 0.1738, 0.8982], ["P", 0.0499, 0.4894, 0.6807], ["P", 0.3679, 0.3618, 0.6327], ["O", 0.2554, 0.8903, 0.9662], ["O", 0.163, 0.3633, 0.9658], ["O", 0.8494, 0.7058, 0.5752], ["P", 0.6147, 0.4825, 0.595], ["O", 0.5277, 0.7815, 0.7103], ["O", 0.6515, 0.5758, 0.9266], ["O", 0.7144, 0.576, 0.6157], ["O", 0.8786, 0.1946, 0.5777], ["O", 0.9888, 0.1157, 0.6136], ["O", 0.4114, 0.4039, 0.659], ["P", 0.5454, 0.1021, 0.6759], ["P", 0.8032, 0.1871, 0.8506], ["O", 0.3033, 0.6276, 0.9648], ["O", 0.1355, 0.1683, 0.8364], ["P", 0.6556, 0.6748, 0.7618], ["O", 0.1491, 0.3183, 0.8936], ["O", 0.9879, 0.0072, 0.9655], ["P", 0.002, 0.2194, 0.5948], ["O", 0.4464, 0.127, 0.6114], ["O", 0.3641, 0.7822, 0.6757], ["O", 0.3039, 0.6435, 0.5762], ["O", 0.8576, 0.8309, 0.6155], ["O", 0.8804, 0.8671, 0.924], ["P", 0.4232, 0.8381, 0.7022], ["O", 0.1636, 0.7691, 0.5799], ["P", 0.4227, 0.6081, 0.8634], ["O", 0.2833, 0.4406, 0.6211], ["O", 0.6344, 0.2952, 0.9006], ["O", 0.0627, 0.6212, 0.6704], ["P", 0.494, 0.0065, 0.6045]]}, "structure_after_r2scan": {"lattice_angstrom": [[9.567, 5.524, 0.0], [-9.567, 5.524, 0.0], [0.0, 0.0, 51.68]], "sites_fractional": [["Ga", 0.0013, 0.5019, 0.5408], ["Ga", 0.1689, 0.8303, 0.5438], ["Ga", 0.0019, 0.0007, 0.5414], ["Ga", 0.1612, 0.3304, 0.5433], ["Ga", 0.3344, 0.6669, 0.5414], ["Ga", 0.3268, 0.162, 0.544], ["Ga", 0.505, 0.5052, 0.5419], ["Ga", 0.6725, 0.8361, 0.5426], ["Ga", 0.5005, 0.0012, 0.5448], ["Ga", 0.6634, 0.3391, 0.5456], ["Ga", 0.8364, 0.672, 0.5405], ["Ga", 0.8367, 0.1708, 0.5429], ["N", 0.169, 0.6684, 0.5288], ["N", 0.3334, 0.9993, 0.5315], ["N", 0.1668, 0.1677, 0.5302], ["N", 0.3329, 0.4972, 0.5313], ["N", 0.5038, 0.8354, 0.5315], ["N", 0.4952, 0.3308, 0.5317], ["N", 0.6685, 0.6699, 0.5286], ["N", 0.8354, 0.0047, 0.5298], ["N", 0.6667, 0.1721, 0.5329], ["N", 0.831, 0.4999, 0.5312], ["N", 0.0078, 0.8356, 0.5296], ["N", 0.0007, 0.3362, 0.5294], ["Ga", 0.167, 0.6676, 0.492], ["Ga", 0.3329, 0.9995, 0.4934], ["Ga", 0.167, 0.1669, 0.4927], ["Ga", 0.3328, 0.4989, 0.493], ["Ga", 0.5012, 0.8342, 0.4932], ["Ga", 0.4991, 0.3323, 0.4933], ["Ga", 0.6668, 0.6676, 0.4918], ["Ga", 0.8336, 0.0007, 0.4925], ["Ga", 0.6665, 0.1677, 0.4939], ["Ga", 0.8323, 0.4992, 0.4929], ["Ga", 0.0021, 0.834, 0.4923], ["Ga", 0.0003, 0.3333, 0.4923], ["N", 0.0, 0.5, 0.4803], ["N", 0.1667, 0.8333, 0.4803], ["N", 0.0, 0.0, 0.4803], ["N", 0.1667, 0.3333, 0.4803], ["N", 0.3333, 0.6667, 0.4803], ["N", 0.3333, 0.1667, 0.4803], ["N", 0.5, 0.5, 0.4803], ["N", 0.6667, 0.8333, 0.4803], ["N", 0.5, 0.0, 0.4803], ["N", 0.6667, 0.3333, 0.4803], ["N", 0.8333, 0.6667, 0.4803], ["N", 0.8333, 0.1667, 0.4803], ["Ga", 0.0, 0.5, 0.4424], ["Ga", 0.1667, 0.8333, 0.4424], ["Ga", 0.0, 0.0, 0.4424], ["Ga", 0.1667, 0.3333, 0.4424], ["Ga", 0.3333, 0.6667, 0.4424], ["Ga", 0.3333, 0.1667, 0.4424], ["Ga", 0.5, 0.5, 0.4424], ["Ga", 0.6667, 0.8333, 0.4424], ["Ga", 0.5, 0.0, 0.4424], ["Ga", 0.6667, 0.3333, 0.4424], ["Ga", 0.8333, 0.6667, 0.4424], ["Ga", 0.8333, 0.1667, 0.4424], ["N", 0.1667, 0.6667, 0.43], ["N", 0.3333, 1.0, 0.43], ["N", 0.1667, 0.1667, 0.43], ["N", 0.3333, 0.5, 0.43], ["N", 0.5, 0.8333, 0.43], ["N", 0.5, 0.3333, 0.43], ["N", 0.6667, 0.6667, 0.43], ["N", 0.8333, 1.0, 0.43], ["N", 0.6667, 0.1667, 0.43], ["N", 0.8333, 0.5, 0.43], ["N", 0.0, 0.8333, 0.43], ["N", 1.0, 0.3333, 0.43], ["Ga", 0.1667, 0.6667, 0.3921], ["Ga", 0.3333, 1.0, 0.3921], ["Ga", 0.1667, 0.1667, 0.3921], ["Ga", 0.3333, 0.5, 0.3921], ["Ga", 0.5, 0.8333, 0.3921], ["Ga", 0.5, 0.3333, 0.3921], ["Ga", 0.6667, 0.6667, 0.3921], ["Ga", 0.8333, 1.0, 0.3921], ["Ga", 0.6667, 0.1667, 0.3921], ["Ga", 0.8333, 0.5, 0.3921], ["Ga", 0.0, 0.8333, 0.3921], ["Ga", 1.0, 0.3333, 0.3921], ["N", 0.0, 0.5, 0.3798], ["N", 0.1667, 0.8333, 0.3798], ["N", 0.0, 0.0, 0.3798], ["N", 0.1667, 0.3333, 0.3798], ["N", 0.3333, 0.6667, 0.3798], ["N", 0.3333, 0.1667, 0.3798], ["N", 0.5, 0.5, 0.3798], ["N", 0.6667, 0.8333, 0.3798], ["N", 0.5, 0.0, 0.3798], ["N", 0.6667, 0.3333, 0.3798], ["N", 0.8333, 0.6667, 0.3798], ["N", 0.8333, 0.1667, 0.3798], ["Ga", 0.0, 0.5, 0.3419], ["Ga", 0.1667, 0.8333, 0.3419], ["Ga", 0.0, 0.0, 0.3419], ["Ga", 0.1667, 0.3333, 0.3419], ["Ga", 0.3333, 0.6667, 0.3419], ["Ga", 0.3333, 0.1667, 0.3419], ["Ga", 0.5, 0.5, 0.3419], ["Ga", 0.6667, 0.8333, 0.3419], ["Ga", 0.5, 0.0, 0.3419], ["Ga", 0.6667, 0.3333, 0.3419], ["Ga", 0.8333, 0.6667, 0.3419], ["Ga", 0.8333, 0.1667, 0.3419], ["N", 0.1667, 0.6667, 0.3295], ["N", 0.3333, 1.0, 0.3295], ["N", 0.1667, 0.1667, 0.3295], ["N", 0.3333, 0.5, 0.3295], ["N", 0.5, 0.8333, 0.3295], ["N", 0.5, 0.3333, 0.3295], ["N", 0.6667, 0.6667, 0.3295], ["N", 0.8333, 1.0, 0.3295], ["N", 0.6667, 0.1667, 0.3295], ["N", 0.8333, 0.5, 0.3295], ["N", 0.0, 0.8333, 0.3295], ["N", 1.0, 0.3333, 0.3295], ["H", 0.3333, 1.0, 0.3098], ["H", 0.1667, 0.1667, 0.3098], ["H", 0.3333, 0.5, 0.3098], ["H", 0.5, 0.8333, 0.3098], ["H", 0.6667, 0.6667, 0.3098], ["H", 0.6667, 0.1667, 0.3098], ["H", 0.8333, 0.5, 0.3098], ["H", 0.0, 0.8333, 0.3098], ["H", 1.0, 0.3333, 0.3098], ["Ga", 0.9998, 0.4999, 0.0004], ["Ga", 0.1753, 0.8402, 0.9988], ["Ga", 0.9984, 0.0014, 0.9993], ["Ga", 0.1652, 0.3345, 0.0], ["Ga", 0.3325, 0.6653, 0.9998], ["Ga", 0.328, 0.1645, 0.0023], ["Ga", 0.5003, 0.497, 0.0016], ["Ga", 0.6635, 0.8218, 0.9974], ["Ga", 0.5049, 0.002, 1.0], ["Ga", 0.6643, 0.3285, 0.9996], ["Ga", 0.8302, 0.6646, 0.9999], ["Ga", 0.8317, 0.1655, 0.001], ["N", 0.1673, 0.6704, 0.012], ["N", 0.3388, 0.0021, 0.0131], ["N", 0.1609, 0.1683, 0.0131], ["N", 0.3334, 0.4993, 0.0125], ["N", 0.5005, 0.8308, 0.0107], ["N", 0.4987, 0.3288, 0.0127], ["N", 0.6663, 0.6641, 0.0139], ["N", 0.8271, 0.9939, 0.0113], ["N", 0.6672, 0.1669, 0.0139], ["N", 0.8321, 0.4976, 0.0114], ["N", 0.0028, 0.8342, 0.0105], ["N", 0.9992, 0.333, 0.0127], ["Ga", 0.167, 0.6678, 0.0499], ["Ga", 0.3345, 1.0, 0.0505], ["Ga", 0.1651, 0.1672, 0.0506], ["Ga", 0.3332, 0.4998, 0.0502], ["Ga", 0.5008, 0.8331, 0.0494], ["Ga", 0.5004, 0.3327, 0.0504], ["Ga", 0.6669, 0.6672, 0.0506], ["Ga", 0.8316, 0.9984, 0.0495], ["Ga", 0.6665, 0.1668, 0.0507], ["Ga", 0.8328, 0.4994, 0.0498], ["Ga", 0.0007, 0.8335, 0.0493], ["Ga", 0.9999, 0.3331, 0.0503], ["N", 0.0, 0.5, 0.0626], ["N", 0.1667, 0.8333, 0.0626], ["N", 0.0, 0.0, 0.0626], ["N", 0.1667, 0.3333, 0.0626], ["N", 0.3333, 0.6667, 0.0626], ["N", 0.3333, 0.1667, 0.0626], ["N", 0.5, 0.5, 0.0626], ["N", 0.6667, 0.8333, 0.0626], ["N", 0.5, 0.0, 0.0626], ["N", 0.6667, 0.3333, 0.0626], ["N", 0.8333, 0.6667, 0.0626], ["N", 0.8333, 0.1667, 0.0626], ["Ga", 0.0, 0.5, 0.1005], ["Ga", 0.1667, 0.8333, 0.1005], ["Ga", 0.0, 0.0, 0.1005], ["Ga", 0.1667, 0.3333, 0.1005], ["Ga", 0.3333, 0.6667, 0.1005], ["Ga", 0.3333, 0.1667, 0.1005], ["Ga", 0.5, 0.5, 0.1005], ["Ga", 0.6667, 0.8333, 0.1005], ["Ga", 0.5, 0.0, 0.1005], ["Ga", 0.6667, 0.3333, 0.1005], ["Ga", 0.8333, 0.6667, 0.1005], ["Ga", 0.8333, 0.1667, 0.1005], ["N", 0.1667, 0.6667, 0.1129], ["N", 0.3333, 1.0, 0.1129], ["N", 0.1667, 0.1667, 0.1129], ["N", 0.3333, 0.5, 0.1129], ["N", 0.5, 0.8333, 0.1129], ["N", 0.5, 0.3333, 0.1129], ["N", 0.6667, 0.6667, 0.1129], ["N", 0.8333, 1.0, 0.1129], ["N", 0.6667, 0.1667, 0.1129], ["N", 0.8333, 0.5, 0.1129], ["N", 0.0, 0.8333, 0.1129], ["N", 1.0, 0.3333, 0.1129], ["Ga", 0.1667, 0.6667, 0.1508], ["Ga", 0.3333, 1.0, 0.1508], ["Ga", 0.1667, 0.1667, 0.1508], ["Ga", 0.3333, 0.5, 0.1508], ["Ga", 0.5, 0.8333, 0.1508], ["Ga", 0.5, 0.3333, 0.1508], ["Ga", 0.6667, 0.6667, 0.1508], ["Ga", 0.8333, 1.0, 0.1508], ["Ga", 0.6667, 0.1667, 0.1508], ["Ga", 0.8333, 0.5, 0.1508], ["Ga", 0.0, 0.8333, 0.1508], ["Ga", 1.0, 0.3333, 0.1508], ["N", 0.0, 0.5, 0.1632], ["N", 0.1667, 0.8333, 0.1632], ["N", 0.0, 0.0, 0.1632], ["N", 0.1667, 0.3333, 0.1632], ["N", 0.3333, 0.6667, 0.1632], ["N", 0.3333, 0.1667, 0.1632], ["N", 0.5, 0.5, 0.1632], ["N", 0.6667, 0.8333, 0.1632], ["N", 0.5, 0.0, 0.1632], ["N", 0.6667, 0.3333, 0.1632], ["N", 0.8333, 0.6667, 0.1632], ["N", 0.8333, 0.1667, 0.1632], ["Ga", 0.0, 0.5, 0.201], ["Ga", 0.1667, 0.8333, 0.201], ["Ga", 0.0, 0.0, 0.201], ["Ga", 0.1667, 0.3333, 0.201], ["Ga", 0.3333, 0.6667, 0.201], ["Ga", 0.3333, 0.1667, 0.201], ["Ga", 0.5, 0.5, 0.201], ["Ga", 0.6667, 0.8333, 0.201], ["Ga", 0.5, 0.0, 0.201], ["Ga", 0.6667, 0.3333, 0.201], ["Ga", 0.8333, 0.6667, 0.201], ["Ga", 0.8333, 0.1667, 0.201], ["N", 0.1667, 0.6667, 0.2134], ["N", 0.3333, 1.0, 0.2134], ["N", 0.1667, 0.1667, 0.2134], ["N", 0.3333, 0.5, 0.2134], ["N", 0.5, 0.8333, 0.2134], ["N", 0.5, 0.3333, 0.2134], ["N", 0.6667, 0.6667, 0.2134], ["N", 0.8333, 1.0, 0.2134], ["N", 0.6667, 0.1667, 0.2134], ["N", 0.8333, 0.5, 0.2134], ["N", 0.0, 0.8333, 0.2134], ["N", 1.0, 0.3333, 0.2134], ["H", 0.3333, 1.0, 0.2331], ["H", 0.1667, 0.1667, 0.2331], ["H", 0.3333, 0.5, 0.2331], ["H", 0.5, 0.8333, 0.2331], ["H", 0.6667, 0.6667, 0.2331], ["H", 0.6667, 0.1667, 0.2331], ["H", 0.8333, 0.5, 0.2331], ["H", 0.0, 0.8333, 0.2331], ["H", 1.0, 0.3333, 0.2331], ["P", 0.6768, 0.166, 0.9547], ["Y", 0.2361, 0.8591, 0.653], ["O", 0.5542, 0.0273, 0.965], ["P", 0.1675, 0.6462, 0.5864], ["O", 0.1841, 0.9665, 0.6198], ["O", 0.931, 0.2203, 0.8007], ["O", 0.1732, 0.612, 0.617], ["O", 0.7527, 0.869, 0.7371], ["O", 0.9825, 0.7048, 0.6264], ["O", 0.392, 0.8948, 0.6239], ["O", 0.7913, 0.6905, 0.6581], ["O", 0.1208, 0.2873, 0.5778], ["O", 0.9371, 0.3302, 0.8449], ["O", 0.0308, 0.5243, 0.5762], ["O", 0.1491, 0.0319, 0.8416], ["O", 0.4678, 0.9763, 0.579], ["P", 0.1623, 0.5049, 0.9554], ["O", 0.9793, 0.9659, 0.5762], ["O", 0.472, 0.4, 0.6126], ["O", 0.6717, 0.0214, 0.7606], ["P", 0.6517, 0.6243, 0.9534], ["O", 0.7144, 0.1062, 0.8376], ["O", 0.1547, 0.5105, 0.9249], ["O", 0.537, 0.7522, 0.7553], ["Y", 0.4668, 0.3454, 0.9194], ["O", 0.7684, 0.2301, 0.8807], ["O", 0.1139, 0.4537, 0.6564], ["O", 0.5212, 0.7111, 0.8735], ["O", 0.3542, 0.4716, 0.9142], ["O", 0.708, 0.3375, 0.8426], ["P", 0.9815, 0.978, 0.9361], ["O", 0.5123, 0.0982, 0.7071], ["P", 0.2329, 0.474, 0.903], ["O", 0.6392, 0.3769, 0.5808], ["O", 0.0126, 0.084, 0.8754], ["P", 0.1402, 0.4629, 0.6278], ["O", 0.7904, 0.6426, 0.9652], ["O", 0.013, 0.3587, 0.6126], ["O", 0.3859, 0.1056, 0.9327], ["O", 0.2675, 0.1238, 0.5785], ["O", 0.3611, 0.5221, 0.8416], ["P", 0.6303, 0.9017, 0.7428], ["O", 0.6292, 0.3322, 0.6811], ["O", 0.5239, 0.4877, 0.9667], ["O", 0.032, 0.5071, 0.9647], ["O", 0.2623, 0.1351, 0.9688], ["O", 0.4159, 0.1027, 0.6631], ["O", 0.6953, 0.1666, 0.9255], ["P", 0.2612, 0.0265, 0.9494], ["O", 0.3578, 0.6413, 0.8008], ["O", 0.1205, 0.9672, 0.9334], ["O", 0.3251, 0.394, 0.7983], ["O", 0.5147, 0.8871, 0.8102], ["O", 0.7924, 0.3987, 0.6397], ["O", 0.8937, 0.4025, 0.6839], ["P", 0.0381, 0.0647, 0.8429], ["O", 0.3419, 0.8907, 0.7357], ["O", 0.2581, 0.2082, 0.8975], ["P", 0.3633, 0.7838, 0.8127], ["Y", 0.7397, 0.9972, 0.8036], ["P", 0.0158, 0.2989, 0.8233], ["O", 0.6545, 0.2886, 0.9639], ["O", 0.6826, 0.1703, 0.6687], ["O", 0.1288, 0.5014, 0.705], ["O", 0.6727, 0.6085, 0.7523], ["O", 0.557, 0.5498, 0.5763], ["O", 0.2575, 0.2103, 0.6234], ["O", 0.741, 0.8131, 0.7853], ["O", 0.8151, 0.1861, 0.966], ["O", 0.2557, 0.5747, 0.8808], ["O", 0.6441, 0.0973, 0.6155], ["O", 0.7167, 0.8451, 0.5774], ["O", 0.0333, 0.1288, 0.9226], ["O", 0.5139, 0.0395, 0.8895], ["P", 0.2836, 0.1001, 0.6073], ["O", 0.6366, 0.7501, 0.9634], ["P", 0.7626, 0.3397, 0.6655], ["O", 0.2466, 0.7983, 0.8045], ["O", 0.895, 0.9852, 0.8319], ["P", 0.6284, 0.1753, 0.8968], ["P", 0.8483, 0.697, 0.6326], ["O", 0.1398, 0.4486, 0.8172], ["P", 0.3016, 0.4937, 0.812], ["O", 0.3406, 0.737, 0.8443], ["P", 0.8464, 0.8382, 0.5863], ["P", 0.1126, 0.1806, 0.8959], ["P", 0.061, 0.5183, 0.6826], ["P", 0.3518, 0.3648, 0.6325], ["O", 0.2397, 0.8958, 0.9645], ["O", 0.1619, 0.3715, 0.9641], ["O", 0.8452, 0.7076, 0.575], ["P", 0.6075, 0.4785, 0.5954], ["O", 0.5648, 0.9091, 0.7163], ["O", 0.633, 0.5799, 0.9259], ["O", 0.7185, 0.5655, 0.6148], ["O", 0.8625, 0.1953, 0.5778], ["O", 0.9699, 0.117, 0.6141], ["O", 0.3844, 0.3954, 0.6595], ["P", 0.5415, 0.1635, 0.6799], ["P", 0.7638, 0.2472, 0.8491], ["O", 0.2969, 0.6348, 0.9642], ["O", 0.0954, 0.2302, 0.8365], ["P", 0.6837, 0.7397, 0.7598], ["O", 0.1147, 0.3267, 0.8929], ["O", 0.9695, 0.0096, 0.9646], ["P", 0.9865, 0.2211, 0.5952], ["O", 0.4384, 0.1357, 0.6102], ["O", 0.3669, 0.8615, 0.6861], ["O", 0.2967, 0.6428, 0.5765], ["O", 0.8421, 0.8235, 0.6159], ["O", 0.8632, 0.8634, 0.9235], ["P", 0.4249, 0.9224, 0.7125], ["O", 0.173, 0.7831, 0.5798], ["P", 0.3901, 0.6509, 0.8597], ["O", 0.2689, 0.4447, 0.6213], ["O", 0.6066, 0.3001, 0.9011], ["O", 0.0845, 0.6523, 0.6711], ["P", 0.4977, 0.0211, 0.6083]]}, "definitions": "The barrier for holes is the channel's valence edge less the insulator's, and that for electrons is the insulator's conduction edge less the channel's. By our own rule, the glass's valence edge passes over one filled level for every 20 anions, which in oxides usually puts it 0.2 to 0.7 eV under the highest, and with nitrogen can put it further. Its conduction edge passes over up to as many empty levels that are spread over fewer than ten atoms.", "run_times": ["r²SCAN and HSE06 on the channel's crystal (4 atoms): 11 s on 16 vCPUs (Intel Xeon).", "melt, quench and vibrations of the glass with PET-MAD, 6 runs (109 atoms): 833 to 933 s each on 4 vCPUs (Intel Xeon).", "r²SCAN relaxation of the glass in the DFT code, 6 runs (109 atoms): 561 to 1,799 s each on 16 vCPUs (AMD EPYC, Intel Xeon).", "levels of the glass in the DFT code, once with HSE06 and twice with dielectric-dependent PBE0, 6 runs (109 atoms): 258 to 382 s each on 16 vCPUs (AMD EPYC, Intel Xeon).", "melt and quench of the insulator on the channel with PET-MAD, 10 runs (286 atoms): 1,004 to 1,960 s each on 16 vCPUs (AMD EPYC, Intel Xeon).", "r²SCAN relaxation of the stack in the DFT code, 10 runs (376 atoms): 551 to 1,233 s each on 16 vCPUs (AMD EPYC, Intel Xeon)."]}